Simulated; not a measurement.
{"material": "amorphous Ge₄₃Se₅₇", "nominal_atomic_percent": {"Ge": 43.0, "Se": 57.0}, "how_its_cells_were_made": "A learned potential (a NEP) cooled 6 melts of about 100 atoms (starting temperature 1200 K) at 0.7 K/ps, under 0.3 GPa, and another, PET-MAD, annealed them. VASP, in r²SCAN+rVV10 without spin, then relaxed each glass's atoms and volume at 0 K. The melts were cooled under a load, which was chosen to bring six trial glasses near their measured densities. So fast a quench leaves more disorder than a real glass has, and the composition may really crystallise or unmix.", "cell": "Number 6 of 6. One cell's values scatter about the glass's.", "atoms_in_the_cell": {"Ge": 43, "Se": 57}, "structure": {"method": "A learned potential's quench, last relaxed in r²SCAN+rVV10 by our DFT code.", "cubic_cell_side_angstrom": 14.095, "positions_angstrom": {"Ge": [[2.49, 10.78, 4.87], [11.54, 2.49, 10.87], [7.67, 3.87, 11.18], [9.2, 1.59, 4.45], [13.31, 6.54, 7.56], [6.7, 12.22, 7.93], [1.88, 1.77, 2.59], [6.53, 7.3, 11.13], [4.08, 4.21, 13.16], [7.32, 6.0, 3.92], [8.78, 10.14, 13.31], [2.09, 9.19, 10.82], [1.61, 7.11, 8.55], [3.58, 13.63, 8.17], [11.18, 11.62, 5.14], [7.66, 12.85, 12.04], [12.96, 9.57, 3.53], [4.14, 9.7, 8.04], [3.58, 12.69, 2.7], [14.03, 12.05, 9.82], [14.05, 3.52, 8.53], [7.65, 3.03, 2.54], [6.64, 0.02, 6.4], [10.93, 0.08, 5.76], [0.53, 10.04, 0.14], [12.4, 1.36, 2.87], [0.77, 4.3, 0.03], [3.1, 4.99, 5.56], [6.31, 8.87, 1.63], [0.01, 7.04, 12.5], [0.09, 4.23, 4.61], [6.18, 11.59, 0.9], [12.04, 10.17, 11.79], [9.41, 0.24, 8.88], [9.0, 11.33, 2.26], [7.29, 5.44, 0.21], [7.04, 5.4, 8.17], [13.41, 2.36, 13.63], [10.04, 6.65, 9.65], [1.89, 2.55, 10.48], [10.28, 7.93, 5.4], [3.76, 14.06, 13.52], [0.8, 12.44, 13.22]], "Se": [[2.71, 3.89, 1.35], [1.24, 6.24, 4.41], [12.6, 12.48, 12.01], [2.12, 8.46, 13.23], [14.04, 1.29, 11.61], [11.63, 0.34, 8.05], [11.79, 7.49, 3.62], [8.93, 12.01, 8.65], [9.21, 4.31, 9.14], [4.16, 0.84, 1.97], [9.52, 12.3, 13.9], [9.8, 9.51, 11.29], [13.54, 6.12, 0.61], [4.86, 11.53, 4.28], [8.95, 5.95, 5.67], [7.91, 1.63, 7.63], [7.81, 7.68, 8.95], [13.29, 9.53, 9.95], [3.95, 2.03, 11.91], [11.21, 7.95, 7.61], [8.68, 5.92, 12.45], [1.73, 5.0, 12.06], [9.56, 0.91, 11.14], [6.2, 10.11, 6.98], [8.93, 8.91, 1.25], [6.63, 3.19, 0.16], [3.72, 11.34, 0.72], [6.29, 13.96, 13.75], [1.49, 12.79, 3.7], [6.5, 10.44, 12.76], [11.7, 11.47, 2.7], [13.63, 0.48, 1.02], [8.83, 5.39, 2.1], [12.94, 5.41, 9.7], [3.19, 7.93, 6.82], [13.14, 0.61, 4.97], [12.75, 3.73, 2.75], [5.45, 6.88, 0.4], [1.89, 2.74, 5.1], [5.56, 5.12, 10.32], [7.52, 13.89, 4.24], [2.07, 11.71, 11.22], [1.64, 0.57, 8.81], [12.65, 4.34, 6.46], [12.43, 9.04, 13.84], [13.22, 10.43, 5.74], [6.33, 8.11, 3.95], [0.88, 9.17, 2.37], [11.23, 3.15, 13.25], [2.55, 11.49, 7.54], [5.32, 13.04, 9.7], [4.41, 0.8, 6.35], [9.24, 10.07, 5.17], [2.16, 4.77, 8.0], [5.94, 4.12, 4.01], [10.23, 0.71, 2.34], [4.61, 9.27, 10.3]]}}, "density": {"method": "The volume that VASP's r²SCAN+rVV10 gave after the learned potential's quench.", "known_error": "It was about 4% under the measured density in 32 chalcogenide glasses and films.", "g_per_cm3": 4.52}, "thermal_conductivity": {"method": "Calculated by the harmonic theory of Allen and Feldman, in r²SCAN+rVV10 without spin, by our plane-wave PAW DFT code. That relaxed the cell's atoms again at its volume, to 0.003 eV/Å, and found its force constants by perturbation theory, at 300 eV and Γ. They were interpolated to 4×4×4 wavevectors, with the long-ranged forces of the Born charges. A mode's diffusivity sums its couplings to the others by the heat flux, and we gave that sum's delta function a Gaussian's standard deviation of 0.41 meV, which is four spacings of the lower half of the modes. The modes have Bose–Einstein statistics, and the structure is frozen at every temperature. Anharmonicity, the long free paths of sound waves, any electrons' heat and a film's interfaces are left out.", "known_error": "It usually reads low, and it failed its check on changes. For about 35 chalcogenide glasses and films at room temperature, it gave a median of about 0.75 of the measured value, and 0.6 to 1.15 for eight in ten. Most bulk selenides read about 0.7, as did Ge₂Sb₂Te₅, the best-measured film, while one laboratory's films and two Te-rich glasses mostly read high. It followed the changes among bulk Ge–Ga–Se glasses, but among like tellurides it did worse than assuming none. Other temperatures are unchecked, and many such glasses soften or crystallise below 600 K.", "at_300_k_w_per_m_k": 0.169, "along_x_y_and_z_at_300_k_w_per_m_k": [0.162, 0.171, 0.174], "by_temperature_w_per_m_k": {"100 K": 0.149, "150 K": 0.16, "200 K": 0.165, "250 K": 0.168, "300 K": 0.169, "400 K": 0.171, "500 K": 0.171, "600 K": 0.172}}, "dielectric_response": {"method": "Perturbation theory in r²SCAN+rVV10 by our DFT code, on one shifted k-point, with the ions' part from the harmonic modes at Γ. One soft mode can dominate that part in a cell.", "known_error": "These weren't checked against measurements, and defect levels in a quenched cell's gap can inflate them. In 99 chalcogenide cells the electronic constant was a median 6% above that of a method in VASP, and the static one 9%. In this cell, the program warned that the k-points may be too few for this response.", "electronic_dielectric_constant": 8.9, "static_dielectric_constant": 17.3, "mean_born_charges_e": {"Ge": 2.34, "Se": -1.77}}, "run_times": ["r²SCAN+rVV10 relaxation, perturbation theory with a field and Allen–Feldman sums in our DFT code (100 atoms): 1,008 s on 16 vCPUs (AMD EPYC)."]}